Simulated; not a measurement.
{"step": "CHOH* → COH* + H*", "face": "Ir(100)", "about": "Part of a network of reactions for the thermal atomic layer deposition of Ir on itself. The slab was cut from the crystal at rev-vdW-DF2's lattice (a = 3.859 Å), and is 7.7 Å thick, with its lowest 60% of atoms held. In rev-vdW-DF2 its surface energy is 22% above that of the lowest face that was tried, (111). In rev-vdW-DF2's tests of this slab with Cl, CO and an adatom, a finer k-mesh than the energies' moved an energy of adsorption by up to 0.009 eV (0.5%), a wider cell (where the site was the same) by 0.02 eV (0.9%), and more held layers by 0.06 eV (3.3%), where the percentages are of those energies' mean size. This face is as it was cut. A real clean Ir(100) takes on a denser, nearly hexagonal top layer, which many adsorbates undo, and which wasn't calculated.", "method": "Plane-wave PAW DFT in our DFT code. rev-vdW-DF2 made the structures and vibrations, from starts that learned potentials proposed, and r²SCAN+rVV10, optB88-vdW and RPBE are single points on those structures. optB88-vdW is close kin to rev-vdW-DF2, so their agreement shows little, and RPBE has no dispersion, so it binds large fragments too weakly. A star marks what is adsorbed. Each fragment is alone in its cell on a clean face, where a film that grows is crowded and rough. Energies are electronic, with no zero-point energy unless they say so. The slab is Ir80, with its lowest 48 atoms held, in a cell of 1.19 nm² by 25 Å, with a dipole correction. Its k-mesh is 2×2 shifted for structures and 3×3 shifted for energies, which are extrapolated from a Gaussian smearing of 0.2 eV. Each energy had a search for lower electronic states. rev-vdW-DF2's also tested for a magnet, and the other methods have spin only where it found one. Wavenumbers are with the slab held still, so by the reduced mass the stretch of a bond to one of its atoms is too low, by up to about half where that atom is much the lighter. Reactants and products are each at their lowest found, and apart, from runs that aren't among those timed here. Atoms count as bonded within 1.22 times the sum of their covalent radii plus 0.1 Å, and hollows of different stacking aren't told apart.", "search": "The learned potential PET-MAD began 18 scans and 40 guesses with the bonds half made, and refined the lowest, which it also tried at 24 other places. Another learned potential climbed from 32 copies of the lowest tops. DFT tried 3 of the lowest paths, and a lower one may exist. Moves between sites and conformers are taken to be faster than the step. One calculator jumped between all these structures, which is the likely cause of any warning on its trajectory's energy.", "known_errors": ["Against 15 barriers of small molecules on Ru, Rh, Ir and NiAl, derived from measurements (three are those of functionals that match molecular beams, one of them RPBE), the mean absolute error was 0.41 eV (46% of the mean size) in rev-vdW-DF2, 0.50 (55%) in r²SCAN+rVV10, 0.35 (39%) in optB88-vdW and 0.16 (18%) in RPBE. On average rev-vdW-DF2 put the 7 from the gas 0.56 eV (77%) too low, the 5 splittings on the surface 0.29 eV (31%) too low and the 3 recombinations 0.28 eV (22%) too high. In rev-vdW-DF2, 29 differences between them of over 0.2 eV (0.87 on average) were 58% off, and 86% had the right sign. So rev-vdW-DF2 missed our pass mark (0.2 eV and 25%, with differences under 50% off and 85% right in sign). RPBE met it. Trends between faces are barely tested. No measured case had a halogen, a precursor or a large ligand, or was on Mo or a silicide.", "A random 162 steps were searched again on PET-MAD alone, about three times as hard and from another seed. In rev-vdW-DF2 its top was over 0.1 eV lower (about 14% of a typical barrier) in 24, and that much higher in 11. Only 10 of the lower ones were converged saddles that lead to the products, and those were at most 0.5 eV lower.", "As a test of the program alone, VASP made r²SCAN+rVV10 single points on the same structures for 1099 steps of smaller fragments without spin. Its barriers differed from our DFT code's by a mean 0.004 eV (0.6% of their mean size), and by at most 0.03."], "outcome": "The top is a saddle that was converged on DFT's forces, with a negative curvature along its mode. DFT relaxations from its two sides gave the structures before and after it. Those could stop at 0.05 eV/Å, so either may be a shelf and no true minimum.", "top_above_the_reactants_eV": {"rev-vdW-DF2": 0.53, "r²SCAN+rVV10": 0.5, "optB88-vdW": 0.56, "RPBE": 0.54, "range": "0.06 eV, 11% of their mean size (0.06 eV without RPBE)"}, "reaction_energy_eV": {"rev-vdW-DF2": -0.58, "r²SCAN+rVV10": -0.71, "optB88-vdW": -0.47, "RPBE": -0.51, "range": "0.24 eV, 42% of their mean size (0.24 eV without RPBE)", "signs": "agree"}, "rates": {"about": "By transition-state theory, at kT/h over the highest in free energy of the top and the two sides, with no tunnelling, diffusion or count of equivalent paths. Where two fragments meet, a constant is per site, and is to be multiplied by both coverages. The adsorbate's atoms vibrate harmonically on a rigid slab, with imaginary modes and those under 50 cm⁻¹ raised to that, which understates the entropy of what is loosely bound.", "°C": [200, 300, 400], "forward": {"rev-vdW-DF2_zero_point_change_to_the_top_eV": -0.09, "rev-vdW-DF2_prefactor_over_the_top_at_300_°C_per_s": "7.8e+12", "log10_rate_constant_per_s": {"rev-vdW-DF2": [8.2, 9.0, 9.6], "r²SCAN+rVV10": [8.5, 9.3, 9.9], "optB88-vdW": [7.8, 8.7, 9.4], "RPBE": [8.1, 8.9, 9.6], "range": [0.7, 0.6, 0.5], "range_without_RPBE": [0.7, 0.6, 0.5]}}, "backward": {"rev-vdW-DF2_zero_point_change_to_the_top_eV": 0.07, "rev-vdW-DF2_prefactor_over_the_top_at_300_°C_per_s": "3.2e+12", "log10_rate_constant_per_s": {"rev-vdW-DF2": [0.0, 2.2, 3.7], "r²SCAN+rVV10": [-1.1, 1.3, 2.9], "optB88-vdW": [0.8, 2.8, 4.2], "RPBE": [0.6, 2.7, 4.1], "range": [1.9, 1.5, 1.3], "range_without_RPBE": [1.9, 1.5, 1.3]}}}, "in_rev-vdW-DF2": {"apart": {"CHOH*": "C to 2 Ir", "COH*": "C to 4 Ir", "H*": "H to 2 Ir"}, "along_the_path": {"before": {"eV_against_the_top_on_the_structures_mesh": -0.53, "parting_C1–H2_Å": 1.1, "bonded": "C to 2 Ir"}, "top": {"eV_against_the_top_on_the_structures_mesh": 0.0, "parting_C1–H2_Å": 1.23, "bonded": "C to 2 Ir; H to 1 Ir"}, "after": {"eV_against_the_top_on_the_structures_mesh": -0.91, "parting_C1–H2_Å": 2.51, "bonded": "C to 2 Ir; H to 2 Ir"}}, "at_the_top": {"bonds_to_the_slab_Å": {"C1–Ir(s)": [1.95, 2.1], "H2–Ir(s)": [1.86]}, "own_bonds_Å": {"C1–H2": 1.23, "C1–O3": 1.33, "O3–H4": 0.98}, "bader_charge_e": -0.07, "bader_charges_e": {"C1": 0.36, "H2": 0.05, "O3": -1.06, "H4": 0.58}, "work_function_eV": {"clean": 5.81, "with_it": 5.46}, "d_band_centre_of_the_bonded_atoms_when_clean_eV": -2.02, "largest_move_of_a_slab_atom_Å": 0.17, "wavenumbers_cm-1": "268i 80 163 326 459 507 637 1108 1210 1262 1829 3508", "structure_Å": "C1 0.00 0.00 1.56; H2 0.87 -0.86 1.70; O3 -0.06 0.63 2.73; H4 -0.90 1.13 2.77; Ir(s) -1.30 -0.14 0.11; Ir(s) 1.54 -0.10 0.14"}}, "run_times": ["a search for a fragment's poses with the learned potential PET-MAD (84 atoms): 200 s on 16 vCPUs (AMD EPYC).", "a search for a step's saddles with the learned potential PET-MAD (84 atoms): 1,278 s on 16 vCPUs (Intel Xeon).", "rev-vdW-DF2 search for a saddle and its ends in our DFT code, with the learned potential PET-MAD choosing the steps (84 atoms): 1,419 s on 16 vCPUs (Intel Xeon).", "rev-vdW-DF2 relaxation of a slab in our DFT code (80 atoms): 58 s on 16 vCPUs (Intel Xeon).", "rev-vdW-DF2 single point on a slab in our DFT code, with a search for lower electronic states, 3 runs (80 to 84 atoms): 29 to 1,099 s each on 16 vCPUs (AMD EPYC, Intel Xeon).", "r²SCAN+rVV10 single point on a slab in our DFT code, with a search for lower electronic states, 2 runs (80 to 84 atoms): 193 to 439 s each on 16 vCPUs (AMD EPYC, Intel Xeon).", "optB88-vdW single point on a slab in our DFT code, with a search for lower electronic states, 2 runs (80 to 84 atoms): 49 to 149 s each on 16 vCPUs (AMD EPYC, Intel Xeon).", "RPBE single point on a slab in our DFT code, with a search for lower electronic states, 2 runs (80 to 84 atoms): 56 to 82 s each on 16 vCPUs (AMD EPYC, Intel Xeon).", "searches for saddles and their ends with a learned potential, and not DFT (84 atoms): 17 s on one shared H100.", "rev-vdW-DF2 force constants of an adsorbate by finite differences in our DFT code (84 atoms): 869 s on 16 vCPUs (Intel Xeon)."]}